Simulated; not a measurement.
{"formula": "TlInPaBr6", "space_group": "P-31c", "property": "Bader charges", "method": {"name": "r²SCAN+rVV10, with Bader's analysis of the density", "program": "our DFT code", "known_error": "In our tests on over 100 crystals, our DFT code's and VASP's mean charges of an element differed by 0.01 e in the median, and by about 0.3 e at most, in perchlorates, where our DFT code's match a calculation with all the electrons."}, "notes": ["A Bader charge is not an oxidation state: in a salt it's usually smaller, and in an alloy it also counts how the atoms share the space.", "Our own script averages the atoms' charges, and gives any maximum of the density on a bond between two like atoms of a non-metal or metalloid to those atoms.", "The values leave out spin–orbit coupling.", "The remaining notes are on the crystal's structure and ground state.", "Few compounds of Pa have been made, so a missing competing phase is likelier than usual.", "A partly filled 5f shell has several states in r²SCAN, and a calculation can end in one that is up to 0.1 eV per atom above the lowest, with another gap and another ranking of the magnetic orders.", "r²SCAN puts the filled 5f levels of protactinium too high and the empty ones too low, so the real gap may be much wider than r²SCAN's, as it was by 1.5 to 2 eV in our tests of three dioxides.", "With spin–orbit coupling a gap in r²SCAN+rVV10 is usually too narrow, so it needn't be nearer the real one than the gap without.", "r²SCAN+rVV10 can choose the wrong magnetic order, or give one to a crystal that really has none."], "caution": "The crystal's structure or ground state is in some doubt; see the notes after the results.", "structure": {"cell": {"a": 8.001, "c": 12.547}, "sites": [["Tl", "2b", 0, 0, 0], ["In", "2c", "1/3", "2/3", 0.25], ["Pa", "2d", "2/3", "1/3", 0.25], ["Br", "12i", 0.0412, 0.3804, 0.6236]], "relaxed_in": "r²SCAN+rVV10", "starting_structure": "a calculated one from the Alexandria database"}, "values": {"mean_charges_e": {"Tl": 0.73, "In": 0.76, "Pa": 2.31, "Br": -0.63}, "mean_basin_volumes_Å3": {"Tl": 33.7, "In": 32.0, "Pa": 20.9, "Br": 41.7}}, "ground_state": {"method": "r²SCAN+rVV10", "program": "our DFT code", "energy_above_hull_meV_per_atom": 44, "magnetic_order": "ferromagnetic", "kind_of_order_is_decided_in_this_method": false}, "notes_on_the_results": {"notes": ["The basins leave out 3% of the cell, where the density is under 0.001 electrons per bohr³.", "The remaining notes are on the crystal's structure and ground state.", "The ground state's moments on protactinium are the spins alone, without the orbital moments that spin–orbit coupling brings. The real moments on protactinium, and their order, may be quite different, or they may vanish.", "The magnetic order is undecided, since the lowest states are too close to rank with confidence. The spins lie 7.8 Å or more apart and hardly couple, so they would be paramagnetic at all but the lowest temperatures."]}, "run_times": {"this_property": ["Our DFT code, r²SCAN+rVV10 single point with Bader charges (18 atoms, 75 k-points, spin-polarised): 36 s on 16 vCPUs (Intel Xeon)."]}}